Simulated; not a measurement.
{"formula": "FePd6Te", "space_group": "P4/mmm", "property": "orbital make-up of the electronic states", "method": {"name": "r²SCAN, with Löwdin's projections of the states", "program": "our DFT code", "known_error": "In our tests on 61 crystals, our DFT code and VASP agreed within 0.05 eV on a centre and 1 point on a share nine times in ten, but another choice of orbitals often changes a share by 10 to 60% of itself, and typically moves a centre by 0.1 eV, or by 0.3 for an early metal's d and 0.7 for a metal's p."}, "notes": ["Our DFT code projects the states on free atoms' orbitals, made orthogonal by Löwdin's method, and our own script averages over energy, so counts and shares are approximate.", "A shell's centre is the mean energy of the middle 80% of its filled states, over all its element's atoms, and its marks are the means around their 10% and 90% points. Its count includes its share of the bonds, so a formally empty shell has one too.", "Energies are from the Fermi level, and states are counted down to −12 eV, or −17 for Te 5s and Te 5p. A shell may have gaps between its marks, so its centre is a mean and needn't be a level. Weight in a distant band can pull a mark far out, and the centre too.", "Densities of states are of both spins, and are converged to about 5%, except beside narrow peaks and in dips. Those at the Fermi level are averaged over about 0.1 eV, so beside a steep edge they take in its tail.", "The rest of the states lies in shells that aren't named, such as most elements' outer s, or in no orbital, as between the atoms. Most metals' empty p shells aren't projected on, so their neighbours' counts and shares take in part of that weight.", "These states are calculated without spin–orbit coupling, which would split Te 5p.", "The remaining notes are on the crystal's structure and ground state.", "r²SCAN can give a metal moments that are too large, or that the real one lacks, and can choose the wrong order."], "values": {"filled_shells": {"Fe 3d": {"electrons_per_atom": 6.3, "centre_eV": -4.13, "lower_mark_eV": -5.4, "upper_mark_eV": -1.4}, "Pd 4d": {"electrons_per_atom": 9.3, "centre_eV": -2.79, "lower_mark_eV": -4.9, "upper_mark_eV": -0.9}, "Te 5s": {"electrons_per_atom": 1.8, "centre_eV": -12.36, "lower_mark_eV": -13.5, "upper_mark_eV": -3.3}, "Te 5p": {"electrons_per_atom": 3.9, "centre_eV": -5.22, "lower_mark_eV": -6.9, "upper_mark_eV": -1.1}}, "states_at_the_fermi_level_per_eV_per_atom": 0.82, "mean_states_per_eV_per_atom_in_ranges_from_the_fermi_level": {"−1.5 to 0 eV": 1.12, "−0.3 to 0 eV": 0.92, "0 to 0.3 eV": 0.53, "0 to 1.5 eV": 0.64}, "shares_at_the_fermi_level_percent": {"Pd 4d": 65, "Te 5p": 15, "Fe 3d": 13, "the rest": 7}, "states_at_the_fermi_level_per_eV_per_atom_of_its_element": {"Fe 3d": 0.87, "Pd 4d": 0.71, "Te 5s": 0.032, "Te 5p": 0.96}}, "structure": {"cell": {"a": 3.962, "c": 7.926}, "sites": [["Fe", "1a", 0, 0, 0], ["Pd", "1c", 0.5, 0.5, 0], ["Pd", "1d", 0.5, 0.5, 0.5], ["Pd", "4i", 0, 0.5, 0.2339], ["Te", "1b", 0, 0, 0.5]], "relaxed_in": "r²SCAN", "starting_structure": "a calculated one from the Alexandria database"}, "ground_state": {"method": "r²SCAN", "program": "our DFT code", "energy_above_hull_meV_per_atom": 58, "magnetic_order": "ferromagnetic"}, "notes_on_the_results": {"notes": ["Within 1.5 eV of the Fermi level the density of states, per eV and atom and averaged over about 0.1 eV, is highest (2.11) at the lower end of that range. Within 1.5 eV of the Fermi level it is lowest (0.33) at the upper end of that range."]}, "run_times": {"this_property": ["Our DFT code, r²SCAN single point with density of states (8 atoms, 405 k-points, 2,601-point k-mesh for the density of states, spin-polarised): 33 s on 16 vCPUs (AMD EPYC)."]}}